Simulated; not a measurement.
{"formula": "CeNi2Al3", "space_group": "P6/mmm", "property": "surface energy and work function", "of": {"face": "(1 0 -1 1)", "termination": "half a plane of Al, with Ni at 0.50 Å beneath it as cut"}, "method": {"name": "r²SCAN on a slab", "program": "dft", "known_error": "In our r²SCAN tests on four faces of Fe and Ni, work functions were 0.25 to 1.0 eV too low, and Fe's mean surface energy matched measurement; other magnets' are untested."}, "notes": ["The slab was started in the crystal's magnetic order, and no other was tried at the face.", "Its f electrons can settle in other orbitals than the crystal's, which isn't checked directly. In our tests that moved a metal's surface energy by about 0.1 J/m², and made an oxide's far too high.", "The surface stress is rough: in our test on one face of a metal, it went from 0.8 to 1.9 N/m with the mesh and the thickness.", "The moments are sizes, for each element's outermost atoms, however deep those lie. Each is within a sphere whose radius is about 0.4 of its atom's shortest bond, so a change in that bond at the face changes the value by that alone.", "The cut leaves half of one plane on each side, and a face that ends in a whole plane can have very different values.", "The slab is bare and stoichiometric. A learned potential (PET-OMat) chose its cut and starting positions, from which r²SCAN relaxed it. A reconstruction may have been missed, and no other thickness was tried.", "The remaining notes are on the crystal's structure and ground state.", "r²SCAN leaves the 4f electron of trivalent Ce at the Fermi level, which can make an insulator a metal. A partly filled 4f shell has several states in r²SCAN, and a calculation can end in one that is up to 0.1 eV per atom above the lowest.", "r²SCAN can give a metal moments that are too large, or that the real one lacks, and can choose the wrong order."], "caution": "Some of these results are doubtful; see the notes after them.", "structure": {"cell": {"a": 5.267, "c": 4.023}, "sites": [["Ce", "1a", 0, 0, 0], ["Ni", "2c", "1/3", "2/3", 0], ["Al", "3g", 0.5, 0, 0.5]], "relaxed_in": "r²SCAN", "starting_structure": "a calculated one from the Materials Project", "slab": {"atoms": 48, "thickness_A": 12.1, "surface_cell": {"a": 6.63, "b": 9.97, "gamma": 75.8}}}, "values": {"surface_energy_J_per_m2": 1.76, "work_function_eV": 4.14, "tensile_surface_stress_averaged_over_directions_N_per_m": 0.6, "outer_atoms_move_out_from_slab_middle_A": {"Al": -0.06}, "moment_within_spheres_of_topmost_atoms_μB": {"Ce": 0.85}, "their_moment_within_spheres_in_the_crystal_μB": {"Ce": 0.58}}, "ground_state": {"method": "r²SCAN", "program": "dft", "energy_above_hull_meV_per_atom": 13, "magnetic_order": "antiferromagnetic"}, "notes_on_the_results": {"notes": ["Those differ slightly, which adds to the error of any difference between the runs, and can by itself fail a check.", "The cut breaks 18.7 Ce–Al (3.31 Å), 18.7 Ni–Al (2.52 Å), 6.2 Al–Al (2.63 Å), 6.2 Ce–Ni (3.04 Å) and 6.2 Ni–Ni (3.04 Å) bonds per nm², for the two new faces together.", "Another cut of this face gives 1.79 J/m², as the mean of its two sides.", "The remaining notes are on the crystal's structure and ground state.", "The crystal lies 13 meV per atom above another structure of this formula, one built by analogy with a form of LaNi₂Al₃, in space group Cmcm."]}, "run_times": {"this_property": ["The learned potential PET-OMat, first guess at the structure, which DFT may not use (12 atoms): 12 s on 4 vCPUs (Intel Xeon).", "The learned potential PET-OMat, screening and relaxations of candidate slabs, 3 runs (at most 96 atoms): from 31 s (1 face) to 1.9 min (12 faces) on 16 vCPUs (AMD EPYC), summing to 3.5 min.", "r²SCAN relaxation in a fixed cell, with its SCF unconverged, 2 runs (spin-polarised, cell with vacuum): 6.9 min (24 atoms, 63 k-points) and 12 min (36 atoms, 28 k-points) on 16 vCPUs (Intel Xeon).", "r²SCAN relaxation in a fixed cell (24 atoms, 63 k-points, spin-polarised, cell with vacuum, 6 steps): 93 min on 16 vCPUs (Intel Xeon).", "r²SCAN relaxation in a fixed cell (36 atoms, 28 k-points, spin-polarised, cell with vacuum, 4 steps): 34 min on 32 vCPUs (Intel Xeon).", "r²SCAN single point, with its SCF unconverged, 2 runs (spin-polarised, cell with vacuum): 8.3 min (24 atoms, 154 k-points) and 36 min (36 atoms, 66 k-points) on 16 vCPUs.", "r²SCAN single point, 2 runs (spin-polarised, cell with vacuum): 45 min (24 atoms, 154 k-points) and 1.8 h (36 atoms, 66 k-points) on 32 vCPUs (Intel Xeon).", "r²SCAN single point, 5 runs (spin-polarised): from 25 s (12 atoms, 1,122 k-points) to 11 min (48 atoms, 54 k-points, cell with vacuum) on 16 vCPUs (Intel Xeon), summing to 18 min.", "r²SCAN relaxation in a fixed cell, 2 runs (48 atoms, 24 k-points, spin-polarised, cell with vacuum): 3.7 min (8 steps) and 4.8 min (5 steps) on 16 vCPUs.", "Together these used 149 vCPU-hours.", "These runs were for 4 cuts of its faces together."]}}